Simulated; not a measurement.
{"formula": "K2AgAs3Se6", "space_group": "P2_1/c", "property": "point defect", "of": {"defect": "Ag vacancy"}, "method": {"name": "HSE06 supercell at one k-point, with the atoms held where r²SCAN+rVV10 left them after a search in PBEsol, and corrected for its size", "program": "VASP 6.6.1, with our DFT code for the band gap and the permittivities, and pydefect 0.10.1 for the correction", "known_error": "This sort of defect wasn't checked systematically, but donors' levels deeper than 0.1 eV were 0.3 eV from measured ones on average, and anion vacancies' 0.5 eV; it binds localised holes less deeply than our study in r²SCAN, by up to 2 eV in the widest gaps."}, "notes": ["Charges from +1 to −1 were calculated, in a supercell of 96 atoms whose images lie 14.7 Å apart. There, at one mean-value k-point, away from Γ, VASP relaxed seven defect structures with PBEsol, and then, with r²SCAN+rVV10, the best at each charge that the defect held. A relaxation stops, often at its first step in the second functional, once it is predicted to gain under 4 meV more in the first or 8 meV in the second, and that gain is counted. One that runs out of steps may have up to 50 meV left. The size correction (after Kumagai and Oba) uses a static permittivity of 8.9 to 11.8 by axis.", "The remaining notes are on the crystal's structure and ground state.", "r²SCAN+rVV10 puts Cu's and Ag's filled d levels too high, so such a compound's gap is typically 0.6 to 1.1 eV too narrow, and can close."], "structure": {"cell": {"a": 12.598, "b": 7.504, "c": 17.93, "beta": 127.96}, "sites": [["K", "4e", 0.0846, 0.1175, 0.2399], ["K", "4e", 0.2813, 0.6331, 0.6133], ["Ag", "4e", 0.0266, 0.0097, 0.4269], ["As", "4e", 0.2816, 0.0919, 0.6575], ["As", "4e", 0.3341, 0.558, 0.3699], ["As", "4e", 0.3863, 0.169, 0.5066], ["Se", "4e", 0.0889, 0.2234, 0.056], ["Se", "4e", 0.1527, 0.6924, 0.229], ["Se", "4e", 0.2158, 0.0943, 0.9196], ["Se", "4e", 0.2522, 0.5844, 0.959], ["Se", "4e", 0.3839, 0.2098, 0.8142], ["Se", "4e", 0.4582, 0.2426, 0.6644]], "relaxed_in": "r²SCAN+rVV10", "starting_structure": "a measured one from the Crystallography Open Database"}, "values": {"host_band_gap_eV": 2.14, "stable_charges": [0, -1], "further_charges_may_be_stable": true, "transition_levels": [{"charges": "0/-1", "above_valence_band_eV": 0.46, "below_conduction_band_eV": 1.68}]}, "ground_state": {"method": "r²SCAN+rVV10", "program": "our DFT code", "energy_above_hull_meV_per_atom": 0, "magnetic_order": "none"}, "notes_on_the_results": {"notes": ["VASP then ran HSE06 on three of the defect's structures and on the perfect cell, with the atoms held. Those are the states that were stable in r²SCAN or might become so, and the hybrid hasn't tested any other charge. The valence-band top is the perfect cell's highest level, moved by r²SCAN's step from its k-point to the true top, and the gap of 2.1 eV is HSE06's by our DFT code.", "As the Fermi level rises through the gap, the defect's charge goes from 0 to −1. (0/−1) lies 0.46 eV above the valence-band top and 1.68 eV below the conduction-band bottom. No positive state was found to be stable in the gap (but no starting structure put a second hole into the first one's distortion).", "Counting from the valence-band top, the study from r²SCAN+rVV10's energies, in the same gap, has (0/−1) at 0.52 eV. That study's energy at a charge of 0 isn't plain r²SCAN's, whose self-interaction tends to spread a carrier. The trapped hole's energy is taken from its orbital, as calculated in the same structure without that carrier.", "At a charge of −1, its 4 nearest Se (at first 2.63 to 2.78 Å away) move by up to 0.3 Å inwards, and its nearest Ag (at first 3.08 Å away) moves about 0.15 Å inwards. At a charge of 0, with one unpaired electron and 80% of the atoms' spin on two Se, its 4 nearest Se (at first 2.63 to 2.78 Å away) move by up to 0.8 Å inwards, and its nearest Ag (at first 3.08 Å away) moves about 0.15 Å inwards.", "With self-interaction taken out, the study in r²SCAN traps a hole 0.52 eV from the valence-band top, at a charge of 0. Methods can differ by half an eV or more on such a carrier, even on one structure."]}, "run_times": {"this_property": ["Our DFT code, r²SCAN single point, 2 runs (48 atoms): 25 s (12 k-points) and 40 s (32 k-points) on 16 vCPUs (Intel Xeon).", "Our DFT code, r²SCAN single point with band energies, 4 runs (48 atoms): from 31 s (18 k-points, bands at 4 k-points) to 2.2 min (12 k-points, bands at 55 k-points) on 16 vCPUs, summing to 5.6 min.", "Our DFT code, HSE06 single point with band energies (48 atoms, 4 k-points, bands at 3 k-points): 1.8 h on 32 vCPUs (Intel Xeon).", "Our DFT code, r²SCAN DFPT Γ-point phonons, permittivity and Born charges with their ground state (48 atoms, 12 k-points, further k-points of its own for the field's response): 22 min on 16 vCPUs (Intel Xeon).", "pydefect, finite-size charge corrections, 15 runs: 2 to 6 s each on 4 vCPUs (AMD EPYC), summing to 50 s.", "Its runs, timed or not, include those on the perfect crystal, and the semilocal search for the defect's structures."]}}